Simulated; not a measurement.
{"formula": "Zr6RuSe2", "space_group": "P-62m", "property": "Mössbauer parameters", "of": {"nucleus": "99Ru"}, "method": {"name": "r²SCAN", "program": "dft", "known_error": "In our tests its isomer shifts missed 11 measured ones by 0.06 mm/s on average, of a range of 1.9."}, "notes": ["The parameters are for atoms at rest. Velocities are for the γ ray of 89.4 keV. The coupling is eQVzz, for the excited level's tabulated quadrupole moment Q of +231 mb (Stone, IAEA, INDC(NDS)-0833, 2021).", "The isomer shift is against Ru metal, from the density at the nucleus by a straight line that is fitted to the measured shifts of 11 sites. Four of those are complex ions, which we calculated in salts of our own choice. We haven't compared this nucleus's calculated couplings with measured ones."], "values": {"sites": {"Ru": {"isomer_shift_mm_per_s": 0.29, "quadrupole_coupling_mm_per_s": 1.27, "Vzz_1e21_V_per_m2": 16.3, "asymmetry": 0, "Vzz_axis": "along c"}}}, "structure": {"cell": {"a": 7.613, "c": 3.57}, "sites": [["Zr", "3f", 0.4152, 0, 0], ["Zr", "3g", 0.7457, 0, 0.5], ["Ru", "1a", 0, 0, 0], ["Se", "2d", "1/3", "2/3", 0.5]], "relaxed_in": "r²SCAN", "starting_structure": "a calculated one from the Alexandria database"}, "ground_state": {"method": "r²SCAN", "program": "dft", "energy_above_hull_meV_per_atom": 64, "magnetic_order": "none"}, "notes_on_the_results": {"notes": ["By Löwdin's projections, Ru's d orbitals hold 7.36 electrons, and dxy + dx²−y² − (dxz + dyz)/2 − dz² is +0.07, with z along the axis of Vzz. These counts move charge from anions to cations, so they compare only between sites with like neighbours, and to about 0.03 electron. A positive imbalance makes Vzz more positive, but uneven p orbitals, which aren't counted, often outweigh it."]}, "run_times": {"this_property": ["r²SCAN single point with electric field gradients (9 atoms, 2,783 k-points): 19 s on 16 vCPUs (AMD EPYC).", "r²SCAN single point with electric field gradients (9 atoms, 1,458 k-points): 41 s on 4 vCPUs (AMD EPYC).", "r²SCAN single point (9 atoms, 686 k-points): 32 s on 4 vCPUs (AMD EPYC).", "Together these used 9.9 vCPU-minutes."]}}